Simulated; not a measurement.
{"material": "amorphous In₂O₃", "defect": "Ta in place of In", "method": "These results are calculated by density functional theory, in the hybrid HSE06 unless a key names another functional. The film is modelled by 6 periodic cells, with no surface, which were chosen from 8 for a low energy and a wide gap. First the learned potential PET-MAD-S 1.6 quenched them from the melt at about 60 K/ps, with springs to keep hot anions from pairing. r²SCAN then aged each by keeping whichever of over 100 local disturbances lowered it, and r²SCAN+rVV10 relaxed it to zero stress. Plain r²SCAN then relaxed its atoms once more. Each site is a random In atom of a cell. The film only relaxes about the defect, and isn't melted or annealed with it, so an impurity that was there during growth may be bonded otherwise. Our plane-wave PAW DFT code relaxed each charge at fixed volume and spin, first in r²SCAN (500 eV) from distorted starts and from the neighbouring charges' structures, and then in HSE06 (450 eV) from the best of those, at the k-point (¼, ¼, ¼), with Γ too for the band edges. Spin–orbit coupling and zero-point motion are left out. Charged cells have Kumagai and Oba's correction, and vertical levels that of Gake et al., both in our own code, with the film's dielectric constants from perturbation theory in r²SCAN, at Γ in one to three of its cells.", "known_error": "In our tests, mostly on vacancies, H and main-group guests in oxides and nitrides, a site's thermodynamic level in HSE06 moved by 0.05 eV in VASP at the same structures (root mean square), by 0.2 in a cell four times as large, and by 0.2 with 60% more starts, which moved a mean of six sites by 0.1. Most hardly moved, and a few by 1 eV or more. Those starts moved HSE06's vertical levels by 0.4 eV, and formation energies in both HSE06 and r²SCAN by 0.2, apart from two sites in Si₃N₄. Where we compared them, HSE06's gaps of such cells lay from about 1.5 eV under measured ones (SiO₂ and AlN) to about 1 over (Nb₂O₅), so whether a level near an edge is in a real film's gap isn't settled.", "check_against_measurements": "In HSE06, eleven vertical levels in amorphous oxides were 0.9 eV from measured absorption, photoemission and detrapping energies (root mean square), which misses our bar of 0.6, though an absorption also has the attraction that these leave out. The error in a change was 1.2 eV, against 2.1 for predicting none. HSE06's thermodynamic levels in two silicate glasses failed against redox potentials in melts: under 80% of pairs were in order, and changes were worse than predicting none. A melt compensates each charge and these cells don't, and the errors follow the defect's charge, by about 1 eV for each unit.", "definitions": "A level is the Fermi level at which two relaxed charges are equal in energy, whatever barrier lies between them. A vertical level keeps the atoms of its first charge, and has no attraction between electron and hole. Each method's edges are its own highest filled and lowest empty levels of the same cell with nothing added. They can be tail states, and they and the film's own traps can lie on the miscoordinated atoms that a fast quench leaves. U is the level at which a charge gains an electron less that at which it loses one. It is given only at sites where every carrier is on or beside the defect, and the spin on the Ta changes in both steps with no bond between anions made or broken, so its mean needn't be the difference of the mean levels. A carrier counts as spread if under about half of it lies in a sphere of 15 atoms' volume. So small a cell can't hold a shallow, hydrogen-like state. A state with no unpaired electron is spin-restricted. Each method has its own state of each charge, which is the lowest that it found, except that one with a spread carrier has to be 0.7 eV lower to count, and one with a carrier trapped elsewhere 0.5 eV. Charges that weren't tried can be lower, as the film itself can trap further carriers. A bond is any contact within 0.45 Å of the covalent radii's sum that no third atom bridges at over 80°. Formation energies have the Fermi level at the method's own valence edge, and exchange atoms with bcc Ta and tetragonal In. They leave out what the glass itself gained, where undoing the defect shows a gain. If the Ta held all the change, its formal valence would be the charge plus 3. An atom's spin or share is that in its Voronoi cell.", "charges_tried": ["+2", "+1", "0", "−1"], "site": "4 of 6", "place_angstrom": [9.14, 5.66, 5.47], "bonds_of_the_In_that_was_there_in_r2scan": "O at 2.10, O at 2.10, O at 2.14, O at 2.22, O at 2.25, O at 2.26 Å", "the_host_cells_atoms_by_number_of_bonds_in_r2scan": {"In": {"5": 16, "6": 25, "7": 1}, "O": {"3": 15, "4": 48}}, "structure_before_relaxing_made_from_the_r2scan_host": {"lattice_angstrom": [[11.065, -0.025, -0.082], [-0.024, 11.405, -0.085], [-0.082, -0.088, 11.053]], "positions_angstrom": {"In1": [8.84, 1.53, 5.08], "In2": [5.05, 3.74, 8.71], "In3": [10.46, 8.5, 9.75], "In4": [7.04, 4.01, 0.15], "In5": [0.55, 2.25, 2.66], "In6": [8.77, 4.31, 2.78], "In7": [9.03, 1.55, -0.04], "In8": [5.13, 9.48, 7.34], "In9": [0.95, 8.67, 1.76], "In10": [2.78, 7.56, 5.02], "In11": [10.3, 5.1, -0.12], "In12": [3.5, 0.3, 2.47], "In13": [4.04, 6.33, 2.35], "In14": [6.45, 11.08, 4.79], "In15": [0.79, 10.84, 4.86], "In16": [10.57, 0.5, 8.07], "In17": [8.68, 9.42, 6.64], "In18": [0.68, 5.56, 2.95], "In19": [6.05, 3.69, 5.42], "In20": [1.12, 0.3, 11.08], "In21": [3.44, 1.23, 5.98], "In22": [7.94, 6.73, 8.48], "In23": [7.13, 9.77, 10.16], "In24": [9.36, 10.49, 2.14], "In25": [3.61, 3.4, 1.03], "In26": [8.83, 3.24, 8.22], "In27": [1.51, 9.59, 7.67], "In28": [0.26, 3.2, 5.63], "In29": [6.09, 9.17, 1.9], "In30": [4.16, 6.69, 7.74], "In31": [2.34, 1.89, 8.66], "In32": [6.37, 7.32, 4.93], "In33": [6.74, 1.19, 2.37], "In34": [3.03, 4.42, 5.59], "In35": [4.85, 0.81, 10.42], "In36": [8.91, 7.4, 1.44], "In37": [6.61, 1.07, 7.85], "In38": [2.28, 6.29, -0.33], "In39": [5.52, 6.6, 10.56], "In40": [0.46, 5.95, 7.73], "In41": [3.27, 9.35, 10.58], "O42": [2.46, 5.11, 1.43], "O43": [6.79, 9.26, 5.71], "O44": [5.92, 10.83, 8.83], "O45": [1.77, 0.32, 7.19], "O46": [2.2, 1.81, 1.49], "O47": [1.46, 8.16, 10.7], "O48": [3.85, 5.66, 9.51], "O49": [8.24, 0.14, 3.56], "O50": [5.25, 4.88, 1.05], "O51": [11.07, 9.81, 3.15], "O52": [3.38, 8.84, 8.47], "O53": [11.06, 6.64, 1.18], "O54": [1.44, 3.82, 3.94], "O55": [8.21, 5.45, 1.16], "O56": [10.47, 10.43, 6.42], "O57": [7.01, 3.02, 7.22], "O58": [8.24, 7.32, 6.39], "O59": [6.63, 5.13, 9.47], "O60": [3.58, 2.87, 10.08], "O61": [9.71, 6.15, 3.46], "O62": [7.8, 11.31, 0.62], "O63": [2.48, 11.9, 4.15], "O64": [3.86, 5.81, 4.33], "O65": [0.76, 5.15, 9.63], "O66": [1.99, 7.34, 3.07], "O67": [10.56, 0.79, 1.21], "O68": [7.02, 8.07, 0.27], "O69": [0.31, 10.41, 9.38], "O70": [11.19, 5.28, 5.73], "O71": [10.65, 3.9, 1.74], "O72": [10.04, 2.18, 6.87], "O73": [2.97, 0.06, 9.98], "O74": [0.15, 7.96, 7.95], "O75": [4.93, 11.21, 6.18], "O76": [8.68, 1.02, 8.98], "O77": [7.92, 2.69, 1.58], "O78": [5.33, 7.76, 3.17], "O79": [5.12, 10.16, 11.28], "O80": [4.01, 7.57, 0.57], "O81": [4.88, 1.68, 1.44], "O82": [0.49, 1.75, 9.63], "O83": [9.27, 5.19, 7.66], "O84": [5.41, 10.93, 2.96], "O85": [4.22, 2.85, 4.88], "O86": [8.98, 3.46, 10.27], "O87": [7.91, 0.17, 6.43], "O88": [4.85, 4.81, 6.9], "O89": [4.44, 1.85, 7.85], "O90": [9.27, 6.75, 10.09], "O91": [8.03, 8.84, 2.69], "O92": [10.06, 9.13, 0.68], "O93": [2.37, 6.24, 6.73], "O94": [9.25, 3.55, 4.64], "O95": [10.9, 1.33, 4.36], "O96": [4.63, 7.86, 6.05], "O97": [5.95, 7.7, 8.6], "O98": [6.3, 2.27, 9.95], "O99": [6.77, 1.96, 4.41], "O100": [7.1, 5.35, 4.65], "O101": [8.53, 9.07, 8.74], "O102": [2.01, 3.03, 6.82], "O103": [2.29, 10.34, 1.26], "O104": [1.96, 9.29, 5.66], "Ta105": [9.14, 5.66, 5.47]}}, "gap_in_hse06_ev": 2.11, "gap_in_r2scan_ev": 1.12, "levels": [{"charges": "+2/+1", "above_valence_edge_in_hse06_ev": null, "below_conduction_edge_in_hse06_ev": null, "notes_on_hse06": ["Here there is no value, as a carrier is spread over the cell at charge +1."]}, {"charges": "+1/0", "above_valence_edge_in_hse06_ev": null, "below_conduction_edge_in_hse06_ev": null, "notes_on_hse06": ["Here there is no value, as a carrier is spread over the cell at charge +1 and 0."]}, {"charges": "0/−1", "above_valence_edge_in_hse06_ev": null, "below_conduction_edge_in_hse06_ev": null, "notes_on_hse06": ["Here there is no value, as a carrier is spread over the cell at charge 0 and −1."]}], "gained_by_the_glass_itself_in_hse06_ev": 0.23, "gained_by_the_glass_itself_in_r2scan_ev": 0.28, "states_in_hse06": [{"charge": "+2", "unpaired_electrons": 0, "lowest_of_the_charges_tried_at_fermi_levels": "throughout the gap", "formation_energy_in_r2scan_ev": -8.51, "correction_included_in_hse06_ev": 0.57, "bonds_of_the_added_Ta": "O at 1.83, O at 1.89, O at 1.98, O at 2.08, O at 2.09, O at 2.15 Å", "unpaired_electrons_tried_in_either_method": [0], "starts": {"HSE06": 2, "r²SCAN": 6}, "largest_force_ev_per_angstrom": 0.013, "relaxed_positions_of_atoms_that_moved_over_0.15_angstrom": {"In1": [8.77, 1.63, 5.23], "In3": [10.55, 8.29, 9.73], "In6": [8.53, 4.11, 2.95], "In8": [5.12, 9.45, 7.55], "In9": [0.85, 8.65, 1.89], "In10": [2.9, 7.71, 4.9], "In11": [10.21, 5.06, 0.08], "In12": [3.56, 0.18, 2.28], "In14": [6.71, 10.59, 4.74], "In15": [0.9, 10.94, 4.84], "In16": [10.5, 0.3, 8.19], "In17": [8.93, 9.29, 6.54], "In19": [6.28, 3.81, 5.53], "In21": [3.75, 1.06, 5.82], "In23": [7.76, 9.99, 10.11], "In26": [8.93, 3.43, 8.03], "In27": [1.44, 9.25, 7.61], "In28": [0.53, 2.85, 5.95], "In29": [6.09, 9.4, 1.73], "In30": [4.21, 6.62, 7.52], "In32": [6.18, 7.19, 4.63], "In33": [6.69, 1.32, 2.45], "In34": [3.21, 4.39, 5.45], "In36": [8.68, 7.52, 1.15], "In37": [6.62, 0.88, 7.83], "In39": [5.41, 6.78, 10.36], "In40": [1.11, 5.51, 7.93], "In41": [3.03, 9.4, 10.59], "O43": [7.18, 8.78, 5.51], "O44": [5.99, 10.74, 9.04], "O45": [1.78, 1.0, 6.68], "O47": [1.33, 8.06, 10.93], "O48": [3.66, 5.73, 9.29], "O49": [8.21, 0.29, 3.67], "O53": [10.74, 6.78, 1.5], "O54": [1.46, 3.86, 4.24], "O55": [8.21, 5.44, 1.35], "O56": [10.75, 10.29, 6.51], "O57": [7.35, 2.5, 6.82], "O58": [9.12, 7.22, 6.57], "O59": [6.45, 5.18, 9.57], "O61": [10.5, 6.21, 4.38], "O62": [7.65, 11.36, 0.77], "O63": [2.69, 11.76, 4.04], "O64": [4.33, 5.83, 4.29], "O65": [0.73, 5.04, 9.96], "O68": [6.9, 8.29, 0.05], "O69": [0.47, 10.21, 9.29], "O70": [10.52, 4.66, 6.92], "O71": [10.57, 3.97, 1.98], "O72": [10.03, 1.97, 7.0], "O74": [0.57, 7.49, 8.22], "O75": [5.26, 11.07, 6.23], "O76": [8.68, 0.41, 9.26], "O77": [7.89, 2.71, 1.4], "O78": [5.25, 7.95, 2.96], "O79": [4.61, 10.37, 11.63], "O82": [0.5, 1.63, 9.53], "O83": [7.95, 5.05, 7.21], "O84": [5.53, 11.04, 3.1], "O85": [4.46, 2.81, 4.96], "O86": [8.99, 3.47, 10.09], "O87": [8.04, -0.12, 6.42], "O91": [7.98, 8.93, 2.56], "O92": [9.68, 9.32, 0.35], "O93": [2.44, 6.24, 6.37], "O94": [9.45, 3.7, 4.81], "O96": [4.67, 8.0, 6.0], "O97": [5.94, 7.61, 8.4], "O99": [7.16, 2.75, 3.96], "O100": [7.5, 5.55, 4.62], "O101": [8.66, 8.87, 8.61], "O102": [2.04, 3.67, 7.24], "O103": [2.02, 10.38, 1.22], "O104": [2.11, 9.42, 5.69], "Ta105": [9.32, 5.59, 5.64]}}, {"charge": "+1", "unpaired_electrons": 1, "carriers": "some spread over the cell", "bonds_of_the_added_Ta": "O at 1.83, O at 1.88, O at 1.98, O at 2.08, O at 2.08, O at 2.15 Å", "atoms_with_most_spin": [{"atom": "In8", "spin": 0.02, "from_the_added_atom_angstrom": 6.0, "bonds": "O at 2.10, O at 2.11, O at 2.15, O at 2.18, O at 2.18 Å"}], "unpaired_electrons_tried_in_either_method": [1], "starts": {"HSE06": 3, "r²SCAN": 8}, "largest_force_ev_per_angstrom": 0.022, "relaxed_positions_of_atoms_that_moved_over_0.15_angstrom": {"In1": [8.77, 1.63, 5.23], "In3": [10.55, 8.29, 9.73], "In6": [8.53, 4.11, 2.94], "In8": [5.12, 9.45, 7.55], "In9": [0.85, 8.65, 1.89], "In10": [2.91, 7.72, 4.9], "In11": [10.21, 5.06, 0.08], "In12": [3.56, 0.18, 2.28], "In14": [6.71, 10.6, 4.75], "In16": [10.49, 0.3, 8.19], "In17": [8.92, 9.3, 6.55], "In19": [6.28, 3.83, 5.53], "In21": [3.75, 1.06, 5.82], "In23": [7.75, 9.99, 10.11], "In26": [8.92, 3.44, 8.03], "In27": [1.44, 9.26, 7.61], "In28": [0.53, 2.85, 5.95], "In29": [6.09, 9.41, 1.73], "In30": [4.21, 6.63, 7.52], "In32": [6.18, 7.2, 4.63], "In33": [6.69, 1.32, 2.46], "In34": [3.21, 4.39, 5.44], "In36": [8.68, 7.52, 1.16], "In37": [6.62, 0.88, 7.83], "In39": [5.41, 6.78, 10.37], "In40": [1.11, 5.51, 7.93], "In41": [3.04, 9.4, 10.59], "O43": [7.19, 8.78, 5.51], "O44": [5.99, 10.74, 9.04], "O45": [1.77, 1.0, 6.68], "O47": [1.33, 8.06, 10.93], "O48": [3.66, 5.72, 9.29], "O49": [8.21, 0.29, 3.67], "O53": [10.74, 6.78, 1.51], "O54": [1.47, 3.86, 4.24], "O55": [8.21, 5.44, 1.35], "O56": [10.75, 10.29, 6.51], "O57": [7.35, 2.51, 6.82], "O58": [9.12, 7.23, 6.57], "O59": [6.46, 5.18, 9.56], "O61": [10.52, 6.22, 4.39], "O62": [7.65, 11.36, 0.78], "O63": [2.68, 11.77, 4.03], "O64": [4.34, 5.82, 4.29], "O65": [0.73, 5.04, 9.96], "O68": [6.9, 8.3, 0.06], "O69": [0.47, 10.21, 9.29], "O70": [10.51, 4.67, 6.92], "O71": [10.57, 3.97, 1.98], "O72": [10.02, 1.97, 7.0], "O74": [0.57, 7.5, 8.21], "O75": [5.25, 11.08, 6.23], "O76": [8.67, 0.41, 9.27], "O77": [7.89, 2.7, 1.41], "O78": [5.25, 7.96, 2.97], "O79": [4.61, 10.38, 11.63], "O82": [0.5, 1.63, 9.54], "O83": [7.95, 5.05, 7.2], "O84": [5.52, 11.05, 3.11], "O85": [4.47, 2.81, 4.96], "O86": [8.99, 3.47, 10.1], "O87": [8.04, -0.12, 6.42], "O91": [7.98, 8.93, 2.57], "O92": [9.68, 9.31, 0.36], "O93": [2.44, 6.24, 6.36], "O94": [9.46, 3.7, 4.81], "O96": [4.68, 8.0, 5.99], "O97": [5.94, 7.61, 8.41], "O99": [7.16, 2.76, 3.96], "O100": [7.52, 5.55, 4.6], "O101": [8.66, 8.86, 8.61], "O102": [2.04, 3.67, 7.24], "O103": [2.02, 10.38, 1.22], "O104": [2.11, 9.42, 5.69], "Ta105": [9.33, 5.6, 5.64]}}, {"charge": "0", "unpaired_electrons": 0, "carriers": "some spread over the cell", "bonds_of_the_added_Ta": "O at 1.83, O at 1.89, O at 1.98, O at 2.05, O at 2.09, O at 2.15 Å", "other_minima": [{"uncorrected_energy_over_this_in_hse06_ev": 0.41, "unpaired_electrons": 0, "carriers": "some trapped elsewhere in the film"}], "unpaired_electrons_tried_in_either_method": [0, 2], "starts": {"HSE06": 3, "r²SCAN": 12}, "largest_force_ev_per_angstrom": 0.032, "relaxed_positions_of_atoms_that_moved_over_0.15_angstrom": {"In1": [8.73, 1.68, 5.22], "In3": [10.57, 8.3, 9.75], "In6": [8.57, 4.11, 2.92], "In8": [5.13, 9.45, 7.48], "In9": [0.81, 8.66, 1.85], "In10": [2.8, 7.84, 4.92], "In11": [10.25, 5.06, 0.07], "In12": [3.58, 0.18, 2.28], "In14": [6.7, 10.61, 4.73], "In15": [0.85, 10.98, 4.87], "In16": [10.48, 0.35, 8.19], "In17": [8.9, 9.35, 6.59], "In19": [6.19, 3.9, 5.38], "In21": [3.69, 1.06, 5.81], "In23": [7.65, 10.05, 10.05], "In26": [8.85, 3.47, 8.01], "In27": [1.45, 9.32, 7.67], "In28": [0.48, 2.91, 5.95], "In29": [6.09, 9.38, 1.73], "In30": [4.21, 6.64, 7.5], "In32": [6.21, 7.2, 4.64], "In34": [3.21, 4.39, 5.43], "In36": [8.72, 7.51, 1.18], "In37": [6.54, 0.96, 7.76], "In39": [5.45, 6.79, 10.36], "In40": [1.11, 5.55, 7.93], "In41": [3.09, 9.38, 10.6], "O43": [7.11, 8.82, 5.61], "O44": [5.95, 10.78, 8.98], "O45": [1.72, 1.04, 6.69], "O47": [1.39, 8.04, 10.91], "O48": [3.69, 5.73, 9.28], "O49": [8.21, 0.3, 3.67], "O53": [10.79, 6.71, 1.51], "O54": [1.48, 3.86, 4.24], "O55": [8.24, 5.44, 1.33], "O56": [10.73, 10.32, 6.55], "O57": [7.29, 2.59, 6.74], "O58": [9.14, 7.29, 6.55], "O59": [6.5, 5.2, 9.55], "O61": [10.59, 6.25, 4.42], "O62": [7.72, 11.32, 0.78], "O63": [2.63, 11.79, 4.01], "O64": [4.66, 5.57, 4.27], "O65": [0.77, 5.05, 9.95], "O66": [2.16, 7.32, 3.07], "O68": [6.96, 8.32, 0.04], "O69": [0.44, 10.24, 9.33], "O70": [10.52, 4.7, 6.93], "O71": [10.6, 3.94, 1.97], "O72": [9.98, 2.01, 7.01], "O74": [0.57, 7.54, 8.2], "O75": [5.22, 11.1, 6.19], "O76": [8.67, 0.42, 9.28], "O77": [7.93, 2.69, 1.37], "O78": [5.24, 7.96, 3.0], "O79": [4.66, 10.38, 11.59], "O83": [7.97, 5.13, 7.18], "O84": [5.53, 11.04, 3.08], "O85": [4.42, 2.78, 4.93], "O86": [9.0, 3.48, 10.08], "O87": [8.0, -0.07, 6.42], "O92": [9.94, 9.22, 0.56], "O93": [2.44, 6.26, 6.3], "O94": [9.49, 3.73, 4.8], "O96": [4.63, 7.97, 5.94], "O97": [5.95, 7.63, 8.38], "O98": [6.29, 2.3, 9.76], "O99": [7.17, 2.79, 3.9], "O100": [7.61, 5.6, 4.56], "O101": [8.68, 8.9, 8.66], "O102": [2.03, 3.71, 7.24], "O103": [2.06, 10.35, 1.22], "O104": [2.13, 9.55, 5.76], "Ta105": [9.35, 5.65, 5.63]}}, {"charge": "−1", "unpaired_electrons": 1, "carriers": "some spread over the cell", "bonds_of_the_added_Ta": "O at 1.88, O at 1.88, O at 1.89, O at 2.09, O at 2.13, O at 2.20 Å", "shortest_new_or_shortened_unbridged_contacts_between_the_films_cations": ["In19–In32 at 2.96 Å"], "atoms_with_most_spin": [{"atom": "In32", "spin": 0.04, "from_the_added_atom_angstrom": 3.7, "bonds": "O at 2.11, O at 2.24, O at 2.25, In at 2.96 Å"}], "other_minima": [{"uncorrected_energy_over_this_in_hse06_ev": 0.39, "unpaired_electrons": 1}], "unpaired_electrons_tried_in_either_method": [1, 3], "starts": {"HSE06": 3, "r²SCAN": 11}, "largest_force_ev_per_angstrom": 0.025, "relaxed_positions_of_atoms_that_moved_over_0.15_angstrom": {"In1": [8.71, 1.68, 5.24], "In2": [4.99, 3.62, 8.79], "In6": [8.63, 4.19, 2.86], "In7": [8.86, 1.62, -0.1], "In8": [5.19, 9.33, 7.43], "In9": [0.79, 8.68, 1.88], "In10": [2.44, 7.37, 5.03], "In11": [10.17, 5.13, -0.01], "In12": [3.51, 0.2, 2.35], "In14": [6.71, 10.46, 4.69], "In16": [10.46, 0.39, 8.22], "In17": [8.88, 9.37, 6.6], "In18": [0.86, 5.52, 2.93], "In19": [6.29, 4.04, 5.54], "In21": [3.73, 1.02, 5.91], "In22": [7.91, 6.75, 8.27], "In23": [7.67, 9.93, 10.16], "In24": [9.24, 10.68, 2.12], "In26": [8.89, 3.58, 7.94], "In28": [0.35, 3.04, 5.82], "In29": [5.98, 9.31, 1.82], "In30": [4.14, 6.54, 7.6], "In31": [2.43, 1.7, 8.6], "In32": [6.07, 6.91, 4.88], "In33": [6.63, 1.42, 2.55], "In34": [3.19, 4.16, 5.47], "In35": [4.94, 0.7, 10.49], "In36": [8.63, 7.51, 1.61], "In37": [6.62, 0.83, 7.78], "In39": [5.5, 6.71, 10.42], "In40": [0.8, 5.87, 8.06], "In41": [3.06, 9.38, 10.62], "O43": [6.97, 8.75, 5.81], "O44": [5.99, 10.67, 9.02], "O45": [2.1, 0.19, 7.09], "O47": [1.31, 8.06, 10.93], "O49": [8.13, 0.37, 3.67], "O51": [10.88, 9.89, 3.15], "O53": [10.67, 6.78, 1.58], "O54": [1.45, 3.75, 4.08], "O56": [10.65, 10.43, 6.54], "O57": [7.3, 2.58, 6.86], "O58": [9.29, 7.34, 6.46], "O61": [11.28, 6.27, 4.73], "O62": [7.62, 11.39, 0.75], "O64": [3.69, 5.76, 4.27], "O65": [0.8, 5.08, 9.97], "O66": [2.09, 7.4, 2.93], "O67": [10.44, 0.91, 1.19], "O68": [6.95, 8.22, 0.21], "O70": [10.58, 4.68, 6.95], "O71": [10.6, 3.99, 1.9], "O72": [9.98, 2.03, 6.97], "O74": [0.58, 7.86, 8.16], "O75": [5.26, 11.02, 6.19], "O76": [8.61, 0.39, 9.23], "O77": [7.88, 2.73, 1.42], "O79": [4.63, 10.35, 11.68], "O83": [8.04, 5.17, 6.84], "O84": [5.47, 11.04, 3.13], "O85": [4.59, 2.7, 4.96], "O86": [8.99, 3.46, 10.01], "O87": [7.99, -0.09, 6.35], "O88": [4.81, 4.63, 7.01], "O89": [4.58, 1.69, 7.88], "O90": [9.45, 6.49, 9.65], "O91": [7.89, 9.11, 2.76], "O92": [9.62, 9.2, 0.48], "O93": [2.33, 5.93, 6.67], "O94": [9.61, 3.83, 4.77], "O96": [4.39, 7.87, 6.03], "O97": [5.95, 7.54, 8.43], "O99": [7.27, 2.92, 3.99], "O100": [8.57, 6.11, 3.87], "O101": [8.6, 8.87, 8.63], "O102": [2.14, 2.91, 6.81], "O103": [2.01, 10.38, 1.26], "O104": [1.8, 9.18, 5.58], "Ta105": [9.6, 5.81, 5.43]}}]}